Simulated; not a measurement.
{"formula": "MoO2F2", "space_group": "Cmcm", "property": "large polarons", "method": {"name": "r²SCAN+rVV10, by Fröhlich's model and Feynman's solution of it, from the band masses, the Born charges and the vibrations at Γ, with the response to a field in r²SCAN", "program": "dft", "known_error": "In our tests on six simple semiconductors and halides, the electrons' coupling lay within 20% of the value that follows from measurements in five (listed by Devreese, arXiv:cond-mat/0004497) and was half of it in CuCl (whose measured phonon we took from memory), and holes, edges of d or f bands and compounds of Pb, Bi or Po weren't tested."}, "notes": ["Masses are in electron masses, at the polar phonons' energy from each band edge, and α is the Fröhlich coupling. The model leaves out short-range forces, which can trap a carrier whatever its α.", "Here k is in the reciprocal vectors of the cell that is given.", "The remaining notes are on the crystal's structure and ground state.", "In a wide-gap oxide of Ti, V, Nb, Ta, Mo or W, the gap in r²SCAN+rVV10 is typically 0 to 15% below the measured edge of absorption, by our tests."], "structure": {"cell": {"a": 5.517, "b": 5.593, "c": 8.182}, "sites": [["Mo", "4c", 0, 0.1663, 0.25], ["O", "8g", 0.2439, 0.9768, 0.25], ["F", "8f", 0, 0.2543, 0.0318]], "relaxed_in": "r²SCAN+rVV10", "starting_structure": "a calculated one from the Alexandria database"}, "values": {"electron_frohlich_coupling": 1.94, "electron_polaron_binding_meV": 164, "electron_polaron_mass_m_e": 1.8, "hole_frohlich_coupling": null, "hole_polaron_binding_meV": null, "hole_polaron_mass_m_e": null, "mean_longitudinal_polar_phonon_meV": 83}, "ground_state": {"method": "r²SCAN+rVV10", "program": "dft", "energy_above_hull_meV_per_atom": 0, "magnetic_order": "none"}, "notes_on_the_results": {"notes": ["ε∞ is 3.55 and ε₀ is 6.30, and 1/ε∞ − 1/ε₀, as a mean over directions, is 0.121. The longitudinal polar modes that screen most lie between 39 and 126 meV. One mean stands for them only roughly.", "Electrons, at a point near k = (0.23, 0, 0.39): the conductivity mass is 1.1, and α uses ⟨√m⟩² = 1.5, over 2 bands. Summed over the polar modes, α is 1.94, and with a mean phonon of 82 meV the length √(ħ/2mω) is 5.6 Å. That is only a few atomic spacings, so the model's values are rough. The polaron is bound by 164 meV, and its mass is 1.8. With the band's anisotropy, the coupling adds to the polaron's mass, to first order, as α = 2.77 would in a round band. The bands' mixing, which is left out, would make the polaron heavier. By direction and band, the masses run from about 0.65 to 150 or more, so one mass stands for them only roughly.", "Holes, at the zone-boundary point k = (0, 1, 0): by our interpolation, one of their bands is flat, or curves the other way, in some direction, so no mass is given, and the model isn't applied.", "Each band within 0.12 eV of an edge is calculated out to 0.4 Å⁻¹ from it, and interpolated smoothly between the calculated directions. The conductivity mass is from the carriers' mean squared speed in those bands, by Boltzmann's weights. Their kT is set to two fifths of the phonons' energy, so that a parabolic band's current would be carried at that energy.", "For the coupling and the range of masses, a band is taken as a parabola in each direction, which understates α and the polaron's mass where it flattens further out. Where it doesn't reach the phonons' energy, the parabola is fitted where it comes nearest to that, and is rough. In the coupling, a split-off band counts by its Boltzmann factor at 300 K, or is left out if it's over 0.04 eV away and flat in some direction. A polaron's mass is the conductivity mass times the factor that Feynman's whole solution gives for the ellipsoid that best fits its band."]}, "run_times": {"this_property": ["r²SCAN+rVV10 finite-difference Γ-point phonons with their ground state (10 atoms, 64 k-points): 20 s on 16 vCPUs (AMD EPYC).", "r²SCAN DFPT permittivity and Born charges with their ground state (10 atoms, 64 k-points, further k-points of its own for the field's response): 26 s on 4 vCPUs (AMD EPYC).", "r²SCAN+rVV10 single point with band energies (10 atoms, 64 k-points, bands at 197 k-points): 9 s on 16 vCPUs (AMD EPYC).", "r²SCAN+rVV10 single point with band energies, 3 runs (10 atoms, 64 k-points): from 4 s (bands at 1 k-point) to 7 s (bands at 56 k-points) on 4 vCPUs (AMD EPYC), summing to 16 s.", "r²SCAN+rVV10 single point with band energies (10 atoms, 64 k-points, bands at 366 k-points): 20 s on 4 vCPUs (Intel Xeon).", "Together these used 12 vCPU-minutes."]}}